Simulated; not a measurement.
{"formula": "K2LiCuH4", "space_group": "Fddd", "property": "refractive index and optical absorption", "method": {"name": "r²SCAN by independent particles, moved to HSE06's gap, without excitons, local fields, phonons or spin–orbit coupling", "program": "dft", "known_error": "In our tests on 54 crystals with direct gaps over 1.2 eV, it missed the refractive index measured below the gap by 3% on average, while Abbe numbers were about a quarter too high, and absorption near the edge was often only half the measured."}, "notes": ["The onsets share the error of HSE06's gap. In our tests on 80 compounds of Cu or Ag, HSE06 missed the measured gap by 0.35 eV on average, and was usually too narrow.", "Coordinates of k are in the reciprocal axes of the conventional cell.", "The remaining notes are on the crystal's structure and ground state.", "The gap in r²SCAN is typically 20 to 30% too narrow, by our tests."], "structure": {"origin_choice": 2, "cell": {"a": 4.635, "b": 10.994, "c": 20.006}, "sites": [["K", "16g", 0.125, 0.125, 0.2986], ["Li", "8a", 0.125, 0.125, 0.125], ["Cu", "8b", 0.125, 0.125, 0.625], ["H", "32h", 0.0949, 0.2885, 0.8307]], "relaxed_in": "r²SCAN", "starting_structure": "a calculated one from the Alexandria database"}, "values": {"refractive_index_at_long_wavelengths": 1.8, "electronic_permittivity": 3.23, "refractive_index_at_589_nm": 1.88, "refractive_index_at_589_nm_by_polarisation": {"along a": 1.96, "along b": 1.84, "along c": 1.82}, "birefringence_at_long_wavelengths": 0.101, "birefringence_at_589_nm": 0.14, "abbe_number": 13, "onset_of_direct_absorption_at_1_per_μm_eV": 3.52, "onset_above_band_gap_eV": 0.39, "onset_of_direct_absorption_at_10_per_μm_eV": 3.9, "direct_absorption_at_589_nm_per_μm": 0, "efficiency_of_an_ideal_solar_cell_0.5_μm_thick_by_direct_absorption_percent": 1.2}, "ground_state": {"method": "r²SCAN", "program": "dft", "energy_above_hull_meV_per_atom": 16, "magnetic_order": "none"}, "notes_on_the_results": {"notes": ["Every transition is moved up by 0.72 eV, which makes the least direct gap 3.13 eV, as in HSE06. That is also its band gap.", "The transition across r²SCAN's least direct gap, at a point near k = (0.49, 0, 0), is forbidden or nearly so: its Kane energy 2|p|²/m is under 0.01 eV. The first transition at that point whose mean Kane energy is 1 eV or more lies 0.40 eV higher.", "Direct absorption that is under 1 per μm, but can still matter in a thick piece, begins at the least direct gap of 3.13 eV.", "Some polarisation reaches 1 per μm at 3.50 eV, and at 3.84 eV all of them do, a spread of 0.33 eV. By axis, it is first reached at 3.50 eV along a, 3.84 eV along b and 3.83 eV along c.", "Up to 10 eV, the mean ε₂, smoothed by 0.1 eV, has peaks of 5.3 at 4.9 eV and 2.7 at 7.7 eV.", "Sunlight (AM1.5G) offers 1.2 mA/cm² above the band gap of 3.13 eV, of which a film 500 nm thick on a mirror, with no reflection at its front, absorbs 0.5. With only the radiative loss of a perfect absorber with that gap, a film's efficiency would be 1.2%."]}, "run_times": {"this_property": ["HSE06 single point with band energies (16 atoms, 75 k-points, bands at 6 k-points): 44 s on 16 vCPUs (Intel Xeon).", "r²SCAN single point with independent-particle optics (16 atoms, 80 k-points, 40-point k-mesh for the optics, 97 bands, k·p interpolation between the k-points): 64 s on 4 vCPUs (Intel Xeon).", "r²SCAN single point with independent-particle optics (16 atoms, 80 k-points, 1 k-point for the optics, 25 empty bands): 18 s on 4 vCPUs (Intel Xeon).", "Together these used 17 vCPU-minutes."]}}